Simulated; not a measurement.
{"formula": "C14H12N2O6", "space_group": "P2_1/c", "property": "electric field gradients and quadrupole couplings", "method": {"name": "r²SCAN+rVV10", "program": "dft", "known_error": "In our tests on 74 crystals, 83 quadrupole couplings of various elements lay typically 10% from the measured ones, and within 25% four times in five, though small ones can be far off."}, "notes": ["The gradients are for atoms at rest. Vzz is the tensor's principal value of largest size. A coupling is the size of eQVzz/h, for the isotope's tabulated quadrupole moment Q (Stone, IAEA, INDC(NDS)-0833, 2021). A site's number counts its element's sites in the structure's order.", "Our tests had no ²H, and no ¹⁴N in a molecule. Where water or a CH₃, NH₃ or NH₄ group turns, a measured coupling is an average, and can be far smaller.", "The remaining notes are on the crystal's structure and ground state.", "In a crystal of molecules, the gap in r²SCAN+rVV10 was typically 35 to 45% narrower than by G₀W₀ in our tests."], "caution": "Some of these results are doubtful; see the notes after them.", "structure": {"cell": {"a": 9.017, "b": 7.024, "c": 12.988, "beta": 129.49}, "sites": [["C", "4e", 0.001, 0.0357, 0.1984], ["C", "4e", 0.029, 0.2086, 0.9469], ["C", "4e", 0.1129, 0.0865, 0.9111], ["C", "4e", 0.167, 0.7044, 0.6245], ["C", "4e", 0.1981, 0.0364, 0.2719], ["C", "4e", 0.2791, 0.5817, 0.7336], ["C", "4e", 0.3951, 0.527, 0.4534], ["H", "4e", 0.0625, 0.6299, 0.2734], ["H", "4e", 0.1216, 0.1982, 0.5319], ["H", "4e", 0.2346, 0.7047, 0.0975], ["H", "4e", 0.2894, 0.1273, 0.3582], ["H", "4e", 0.3344, 0.5041, 0.3499], ["H", "4e", 0.3766, 0.676, 0.4681], ["O", "4e", 0.3054, 0.0957, 0.9873], ["O", "4e", 0.4162, 0.5079, 0.0832], ["O", "4e", 0.4488, 0.1494, 0.74], ["N", "4e", 0.4842, 0.5741, 0.8082]], "relaxed_in": "r²SCAN+rVV10", "starting_structure": "a measured one from the Crystallography Open Database"}, "values": {"sites": {"C1": {"Vzz_1e21_V_per_m2": 2.06, "asymmetry": 0.28}, "C2": {"Vzz_1e21_V_per_m2": 2.35, "asymmetry": 0.34}, "C3": {"Vzz_1e21_V_per_m2": -3.8, "asymmetry": 0.1}, "C4": {"Vzz_1e21_V_per_m2": 3.42, "asymmetry": 0.29}, "C5": {"Vzz_1e21_V_per_m2": 3.54, "asymmetry": 0.21}, "C6": {"Vzz_1e21_V_per_m2": 2.68, "asymmetry": 0.99}, "C7": {"Vzz_1e21_V_per_m2": 4.44, "asymmetry": 0.2}, "H1": {"Vzz_1e21_V_per_m2": 2.91, "asymmetry": 0.09, "isotope": "2H", "quadrupole_coupling_size_MHz": 0.201, "highest_NQR_line_MHz": 0.156}, "H2": {"Vzz_1e21_V_per_m2": 2.8, "asymmetry": 0.07, "isotope": "2H", "quadrupole_coupling_size_MHz": 0.194, "highest_NQR_line_MHz": 0.149}, "H3": {"Vzz_1e21_V_per_m2": 2.74, "asymmetry": 0.04, "isotope": "2H", "quadrupole_coupling_size_MHz": 0.189, "highest_NQR_line_MHz": 0.144}, "H4": {"Vzz_1e21_V_per_m2": 2.86, "asymmetry": 0.04, "isotope": "2H", "quadrupole_coupling_size_MHz": 0.198, "highest_NQR_line_MHz": 0.15}, "H5": {"Vzz_1e21_V_per_m2": 2.59, "asymmetry": 0.07, "isotope": "2H", "quadrupole_coupling_size_MHz": 0.179, "highest_NQR_line_MHz": 0.137}, "H6": {"Vzz_1e21_V_per_m2": 2.57, "asymmetry": 0.07, "isotope": "2H", "quadrupole_coupling_size_MHz": 0.178, "highest_NQR_line_MHz": 0.136}, "O1": {"Vzz_1e21_V_per_m2": 16.9, "asymmetry": 0.61, "isotope": "17O", "quadrupole_coupling_size_MHz": 10.4, "highest_NQR_line_MHz": 2.95}, "O2": {"Vzz_1e21_V_per_m2": -21.7, "asymmetry": 0.73, "isotope": "17O", "quadrupole_coupling_size_MHz": 13.5, "highest_NQR_line_MHz": 3.72}, "O3": {"Vzz_1e21_V_per_m2": -21.9, "asymmetry": 0.73, "isotope": "17O", "quadrupole_coupling_size_MHz": 13.5, "highest_NQR_line_MHz": 3.75}, "N": {"Vzz_1e21_V_per_m2": -2.4, "asymmetry": 0.24, "Vzz_axis": "at 61° to its shortest bond (to O)", "isotope": "14N", "quadrupole_coupling_size_MHz": 1.19, "highest_NQR_line_MHz": 0.962}}}, "ground_state": {"method": "r²SCAN+rVV10", "program": "dft", "energy_above_hull_meV_per_atom": 428, "magnetic_order": "none"}, "notes_on_the_results": {"notes": ["By Löwdin's projections, N's p orbital along the axis of Vzz holds 1.13 electrons, and the two across it 1.06 each on average. These counts move charge from anions to cations, so they compare only between sites with like neighbours, and to about 0.03 electron. In our tests an imbalance of under 0.2 electron followed the gradient poorly.", "Where the asymmetry is near 1, Vzz's sign and axis say little.", "The remaining notes are on the crystal's structure and ground state.", "Its volume ends 8% smaller than in the measured structure from which it began. The calculation leaves out thermal and zero-point expansion."]}, "run_times": {"this_property": ["r²SCAN+rVV10 single point with electric field gradients (68 atoms, 72 k-points): 19 s on 16 vCPUs (Intel Xeon).", "r²SCAN+rVV10 single point (68 atoms, 72 k-points): 69 s on 16 vCPUs (Intel Xeon).", "Together these used 23 vCPU-minutes."]}}